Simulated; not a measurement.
{"formula": "ScPt2Sn", "space_group": "Fm-3m", "property": "phonon-limited electrical resistivity", "method": {"name": "An attempt at harmonic phonons and their coupling to the electrons by linear response in PBEsol, with spin–orbit coupling", "program": "dft", "known_error": "In our tests on 16 heavy metals it gave 0.6 to 1.3 times the measured resistivities, and typically 0.85 times."}, "notes": ["The second relaxation has no spin–orbit coupling.", "It's in PBEsol since we don't run r²SCAN's linear response with spin–orbit coupling.", "The remaining notes are on the crystal's structure and ground state.", "A real form can lie above another if it is made at high pressure or temperature. DFT can also misrank two forms, as r²SCAN puts rutile above anatase, and hcp Co above bcc."], "caution": "The crystal's structure or ground state is in some doubt; see the notes after the results.", "values": {"resistivity_300K_microohm_cm": null}, "structure": {"cell": {"a": 6.569}, "sites": [["Sc", "4a", 0, 0, 0], ["Pt", "8c", 0.25, 0.25, 0.25], ["Sn", "4b", 0.5, 0.5, 0.5]], "relaxed_in": "r²SCAN", "starting_structure": "a measured one from the Crystallography Open Database"}, "ground_state": {"method": "r²SCAN", "program": "dft", "energy_above_hull_meV_per_atom": 97, "magnetic_order": "none"}, "notes_on_the_results": {"notes": ["No value is given. In PBEsol it has an imaginary harmonic phonon, of 6.4i meV at q = (0.67, 0.67, 0) in the reciprocal axes of the cell that is given. The crystal may distort, or be held by its atoms' own motion, or the functional may be wrong. In that phonon, Pt has 70% of the atoms' mean square displacement, Sn 17% and Sc 13%. Of the mean square motion between Pt and its nearest neighbours (Sn and Sc), 4% is along the bonds and the rest across them. For the linear response, the crystal was first relaxed again in PBEsol, where its volume is 1.7% smaller.", "The remaining notes are on the crystal's structure and ground state.", "Another structure of this formula, one built by analogy with a form of YPt₂Sn, in space group P6_3/mmc, lies 81 meV per atom below the crystal."]}, "run_times": {"this_property": ["PBEsol single point (4 atoms, 5×5×5 k-mesh): 2 s on 4 vCPUs (Intel Xeon).", "PBEsol relaxation, 2 runs (4 atoms, 4 steps): 7 s (8×8×8 k-mesh) and 16 s (15×15×15 k-mesh) on 4 vCPUs (Intel Xeon).", "PBEsol+SOC DFPT electron–phonon coupling with its ground state, Boltzmann resistivity and Eliashberg equations, stopped early after an imaginary phonon (4 atoms, 9×9×9 k-mesh, 3×3×3 q-mesh): 2.3 min on 60 vCPUs (Intel Xeon).", "Together these used 2.4 vCPU-hours."]}}